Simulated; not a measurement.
{"formula": "BiInS2", "space_group": "C2/m", "property": "orbital make-up of the electronic states", "method": {"name": "r²SCAN+rVV10, with Löwdin's projections of the states", "program": "our DFT code", "known_error": "In our tests on 61 crystals, our DFT code and VASP agreed within 0.05 eV on a centre and 1 point on a share nine times in ten, but another choice of orbitals often changes a share by 10 to 60% of itself, and typically moves a centre by 0.1 eV, or by 0.3 for an early metal's d and 0.7 for a metal's p."}, "notes": ["Our DFT code projects the states on free atoms' orbitals, made orthogonal by Löwdin's method, and our own script averages over energy, so counts and shares are approximate.", "A shell's centre is the mean energy of the middle 80% of its filled states, over all its element's atoms, and its marks are the means around their 10% and 90% points. Its count includes its share of the bonds, so a formally empty shell has one too.", "Energies are from the Fermi level, and states are counted down to −17 eV. A shell may have gaps between its marks, so its centre is a mean and needn't be a level. Weight in a distant band can pull a mark far out, and the centre too.", "Densities of states are of both spins, and are converged to about 5%, except beside narrow peaks and in dips. Those at the Fermi level are averaged over about 0.1 eV, so beside a steep edge they take in its tail.", "The rest of the states lies in shells that aren't named, such as most elements' outer s, or in no orbital, as between the atoms.", "These states are calculated without spin–orbit coupling, which would split Bi 6p and In 5p."], "structure": {"cell": {"a": 16.724, "b": 3.985, "c": 6.391, "beta": 91.28}, "sites": [["Bi", "4i", 0.2466, 0, 0.6824], ["In", "2a", 0, 0, 0], ["In", "2d", 0, 0.5, 0.5], ["S", "4i", 0.0852, 0, 0.6634], ["S", "4i", 0.4156, 0, 0.8277]], "relaxed_in": "r²SCAN+rVV10", "starting_structure": "a calculated one from the Alexandria database"}, "values": {"filled_shells": {"Bi 6s": {"electrons_per_atom": 1.9, "centre_eV": -10.95, "lower_mark_eV": -13.4, "upper_mark_eV": -6.1}, "Bi 6p": {"electrons_per_atom": 2.7, "centre_eV": -3.08, "lower_mark_eV": null, "upper_mark_eV": -1.0}, "In 5s": {"electrons_per_atom": 0.9, "centre_eV": -7.08, "lower_mark_eV": -13.9, "upper_mark_eV": -4.4}, "In 5p": {"electrons_per_atom": 1.6, "centre_eV": null, "lower_mark_eV": null, "upper_mark_eV": -2.8}, "S 3p": {"electrons_per_atom": 4.7, "centre_eV": -3.4, "lower_mark_eV": -6.1, "upper_mark_eV": -1.7}}, "states_at_the_fermi_level_per_eV_per_atom": 0.03, "mean_states_per_eV_per_atom_in_ranges_from_the_fermi_level": {"−1.5 to 0 eV": 0.17, "−0.3 to 0 eV": 0.062, "0 to 0.3 eV": 0.034, "0 to 1.5 eV": 0.21}, "shares_at_the_fermi_level_percent": {"Bi 6p": 72, "S 3p": 16, "In 5s": 5, "In 5p": 1, "the rest": 6}, "states_at_the_fermi_level_per_eV_per_atom_of_its_element": {"Bi 6s": 0.0, "Bi 6p": 0.086, "In 5s": 0.006, "In 5p": 0.001, "S 3p": 0.009}}, "ground_state": {"method": "r²SCAN+rVV10", "program": "our DFT code", "energy_above_hull_meV_per_atom": 32, "magnetic_order": "none"}, "notes_on_the_results": {"notes": ["Part of In 5p lies far down, among the s bands, which pull its lower mark down to −14.1 eV, and can pull its centre too, which comes out at −7.24 eV, so neither is given as a value.", "Part of Bi 6p lies far down, among the s bands, which pull its lower mark down to −8.2 eV, so that isn't given as a value.", "Within 1.5 eV of the Fermi level the density of states, per eV and atom and averaged over about 0.1 eV, is highest (0.63) at the lower end of that range. Within 1.5 eV of the Fermi level it is lowest (0.018) at +0.10 eV.", "The remaining notes are on the crystal's structure and ground state.", "Spin–orbit coupling takes the ground state's density of states at the Fermi level from 0.03 to 0.06 per eV per atom."]}, "run_times": {"this_property": ["Our DFT code, r²SCAN+rVV10 single point with density of states (8 atoms, 486 k-points, 3,179-point k-mesh for the density of states): 44 s on 16 vCPUs (AMD EPYC)."]}}